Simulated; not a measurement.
{"formula": "ZrSi2O6", "space_group": "C2/c", "property": "point defect", "of": {"defect": "Dy on Zr's site"}, "method": {"name": "r²SCAN supercell at one k-point, searched from several starting structures in PBEsol, corrected for its size, and set against HSE06's band edges, with the 4f electrons of Dy held in the core, as many as Dy³⁺ has", "program": "VASP 6.6.1, with our DFT code for the band edges and the permittivity, and pydefect 0.10.1 for the correction", "known_error": "This sort of defect wasn't checked systematically, but donors' levels deeper than 0.1 eV were 0.4 eV from measured ones on average, and anion vacancies' 0.6 eV; any level at which the 4f shell of Dy gains or loses an electron is missing, and so is any charge that needs one; formation energies were 0.5 eV off for Schottky and Frenkel pairs, nearly all in halides, and a like calculation of neutral oxygen vacancies was 0.8 eV off."}, "notes": ["Charges from +1 to −1 were calculated, in a supercell of 72 atoms whose images lie 9.9 Å apart. There, at one mean-value k-point, away from Γ, VASP relaxed nine defect structures with PBEsol, and then, with r²SCAN, the best at each charge that the defect held. A relaxation stops, often at its first step in the second functional, once it is predicted to gain under 4 meV more in the first or 8 meV in the second, and that gain is counted. One that runs out of steps may have up to 50 meV left. The size correction (after Kumagai and Oba) uses a static permittivity of 6.6 to 8.1 by axis.", "Only the nearest neighbours are listed, so longer bonds may be left out.", "The remaining notes are on the crystal's structure and ground state.", "The gap in r²SCAN is typically 20 to 30% too narrow, by our tests."], "caution": "Some of these results are doubtful; see the notes after them.", "values": {"stable_charges": null, "transition_levels": null, "formation_energy_with_fermi_level_at_valence_band_top_eV": null, "formation_energy_with_fermi_level_in_mid_gap_eV": null}, "structure": {"cell": {"a": 9.901, "b": 9.202, "c": 5.373, "beta": 109.2}, "sites": [["Zr", "4e", 0, 0.1175, 0.25], ["Si", "8f", 0.2011, 0.4208, 0.2432], ["O", "8f", 0.1228, 0.0643, 0.6418], ["O", "8f", 0.1447, 0.2553, 0.2124], ["O", "8f", 0.1442, 0.4998, 0.9595]], "relaxed_in": "r²SCAN", "starting_structure": "a calculated one from the Alexandria database"}, "ground_state": {"method": "r²SCAN", "program": "our DFT code", "energy_above_hull_meV_per_atom": 58, "magnetic_order": "none"}, "notes_on_the_results": {"notes": ["The band edges are HSE06's, by our DFT code, 6.8 eV apart. Aligned by the mean electrostatic potential, HSE06's valence-band top lies 0.82 eV below r²SCAN's, and its conduction-band bottom 0.38 eV above r²SCAN's, whose gap is 5.58 eV with the supercell's settings. Unless it is said below, a deep level stays put while those edges move, so its depth changes by that edge's shift.", "The defect's levels aren't settled, since at a charge of +1 a run didn't finish or didn't settle.", "The study goes on without counting those runs of the defect, so none of the numbers below is settled. As the Fermi level rises through the gap, the defect's charge goes from 0 to −1. (0/−1) lies 1.95 eV above the valence-band top and 4.84 eV below the conduction-band bottom: its hole traps itself on a single O (one with 1 Dy and 1 Si neighbours). That comes from the closed shell's own orbital, counted from the band edge, which avoids the self-interaction that spreads such a carrier. This level moves with that edge, so HSE06's shift is no part of its depth. A missing state could only deepen the acceptor level.", "At a charge of −1, it has 6 O at 2.10 to 2.38 Å, where Zr had 6 O at 1.97 to 2.25 Å. At a charge of 0 the defect has the trapped hole. 82% of its orbital is on one O, with 6% on another O nearby. The first O's bond to Si, of 1.58 Å, lengthens by 0.08 Å, and its bond to Dy, of 2.10 Å, lengthens by 0.24 Å.", "Formation energy, not settled: 0.12 eV with the Fermi level in mid-gap (1.57 eV at the valence-band top and −3.27 eV at the conduction-band bottom), under the conditions of growth that favour the defect most, with chemical potentials, counted from the elements at 0 K, of −8.64 eV for Dy and −9.27 eV for Zr, in equilibrium with O₂ gas at 1000 K and 1 bar, solid ZrSiO₄ from the Materials Project and solid Dy₂Si₂O₇ from the Materials Project. Where the energy is below zero, the defect would form until it had moved the Fermi level. These energies put the crystal 58 meV per atom above its competing phases of other formulas, so it is taken as level with them, which narrows the chemical potentials' range or fixes them.", "At a charge of 0 the defect can capture an electron from the conduction-band bottom, which frees 4.84 eV. Its luminescence isn't settled, since its levels aren't, so these numbers are only for information. The atoms then move, by 2.6 amu^½ Å in mass-weighted distance, and give 1.36 eV to phonons, so the emission peaks at 3.48 eV. Of that relaxation, 0.38 eV is the correction for the cell's size, mostly for the ions' polarisation beyond it. The motion and its forces are only those within the cell. By the forces that set off that motion, the phonons' mean energy is 75 meV, and so the Huang–Rhys factor is 18. That makes the band 0.75 eV wide at half its height in the cold, and 0.80 eV at 300 K. The two states' parabolas cross 2.2 eV up, which is the classical barrier to capture without light. Any error in HSE06's gap passes into these energies.", "At a charge of +1 at least one starting structure didn't settle, or rearranged the whole cell, and is left out. The 4f electrons of Dy are held in the core, so any band edge, level or trapping that they would bring is left out.", "These further numbers aren't settled. A state at a charge of +1 isn't counted, since this method can't put a further, loosely held hole on the same footing as the trapped first one. If it is counted, then by r²SCAN's own states, at +1, 0 and −1, without the trapped one, (+1/0) lies 0.68 eV above the valence-band top."]}, "run_times": {"this_property": ["Our DFT code, r²SCAN single point (18 atoms, 45 k-points): 8 s on 4 vCPUs (Intel Xeon 6975P-C).", "Our DFT code, HSE06 single point with band energies (18 atoms, 24 k-points, bands at 3 k-points): 52 s on 16 vCPUs (Intel Xeon).", "Our DFT code, r²SCAN single point with band energies (18 atoms, 90 k-points, bands at 4 k-points): 53 s on 4 vCPUs (AMD EPYC 7R43).", "Our DFT code, r²SCAN DFPT Γ-point phonons, permittivity and Born charges with their ground state (18 atoms, 45 k-points, further k-points of its own for the field's response): 26 s on 16 vCPUs (AMD EPYC).", "pydefect, finite-size charge corrections, 16 runs: 2 to 4 s each on 4 vCPUs (AMD EPYC), summing to 48 s.", "Its runs, timed or not, include those on the perfect crystal, and any on an element, but not those behind its hull of competing phases."]}}